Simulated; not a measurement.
{"formula": "Rb2InMoF6", "space_group": "Fm-3m", "property": "Bader charges", "method": {"name": "r²SCAN+U (U = 2.7 eV on Mo), with Bader's analysis of the density", "program": "our DFT code", "known_error": "In our tests on over 100 crystals, our DFT code's and VASP's mean charges of an element differed by 0.01 e in the median, and by about 0.3 e at most, in perchlorates, where our DFT code's match a calculation with all the electrons."}, "notes": ["A Bader charge is not an oxidation state: in a salt it's usually smaller, and in an alloy it also counts how the atoms share the space.", "Our own script averages the atoms' charges, and gives any maximum of the density on a bond between two like atoms of a non-metal or metalloid to those atoms.", "The remaining notes are on the crystal's structure and ground state.", "The gap in r²SCAN+U may be too narrow, but a U on Mo or W can also open a gap in a crystal that is really a metal.", "r²SCAN+U can choose the wrong magnetic order, or give one to a crystal that really has none."], "caution": "The crystal's structure or ground state is in some doubt; see the notes after the results.", "values": {"mean_charges_e": {"Rb": 0.91, "In": 1.0, "Mo": 2.12, "F": -0.82}, "mean_basin_volumes_Å3": {"Rb": 28.7, "In": 24.3, "Mo": 12.6, "F": 17.0}}, "structure": {"cell": {"a": 9.225}, "sites": [["Rb", "8c", 0.25, 0.25, 0.25], ["In", "4a", 0, 0, 0], ["Mo", "4b", 0.5, 0.5, 0.5], ["F", "24e", 0.2764, 0, 0]], "relaxed_in": "r²SCAN+U (U = 2.7 eV on Mo)", "starting_structure": "a calculated one from the Alexandria database"}, "ground_state": {"method": "r²SCAN+U", "program": "our DFT code", "energy_above_hull_meV_per_atom": 78, "magnetic_order": "antiferromagnetic"}, "notes_on_the_results": {"notes": ["The remaining notes are on the crystal's structure and ground state.", "The lowest calculated mixture of competing phases rests on the fitted energy of Mo, with which that metal's compounds are usually off by 0.1 eV for each of its atoms, and seldom by over 0.3. Alloys and other metal-rich compounds of Mo are left out in r²SCAN+U, and one of them might lower the mixture."]}, "run_times": {"this_property": ["Our DFT code, r²SCAN+U single point with Bader charges (20 atoms, 108 k-points, spin-polarised): 18 s on 16 vCPUs (Intel Xeon)."]}}